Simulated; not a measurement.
{"formula": "CaMgSi2O6", "space_group": "C2/c", "property": "point defect", "of": {"defect": "Mg vacancy"}, "method": {"name": "DD-RSH-CAM supercell at one k-point, with the atoms held where r²SCAN left them after a search in PBEsol, and corrected for its size", "program": "VASP 6.6.1, with our DFT code for the band gap and the permittivities, and pydefect 0.10.1 for the correction", "known_error": "This sort of defect wasn't checked systematically, but donors' levels deeper than 0.1 eV were 0.4 eV from measured ones on average, and anion vacancies' 0.2 eV."}, "notes": ["Charges from +4 to −2 were calculated, in a supercell of 80 atoms whose images lie 9.8 Å apart. There, at one mean-value k-point, away from Γ, VASP relaxed 49 defect structures with PBEsol, and then, with r²SCAN, the best at each charge that the defect held. A relaxation stops, often at its first step in the second functional, once it is predicted to gain under 4 meV more in the first or 8 meV in the second, and that gain is counted. One that runs out of steps may have up to 50 meV left. The size correction (after Kumagai and Oba) uses a static permittivity of 7.3 to 9.5 by axis.", "Only the nearest neighbours are listed, so longer bonds may be left out.", "The remaining notes are on the crystal's structure and ground state.", "The gap in r²SCAN is typically 20 to 30% too narrow, by our tests."], "caution": "Some of these results are doubtful; see the notes after them.", "values": {"host_band_gap_eV": 9.24, "stable_charges": null, "transition_levels": [{"charges": "+2/+1", "above_valence_band_eV": 2.29, "below_conduction_band_eV": 6.95}, {"charges": "+1/-1", "above_valence_band_eV": null, "below_conduction_band_eV": null}, {"charges": "-1/-2", "above_valence_band_eV": 3.4, "below_conduction_band_eV": 5.84}]}, "structure": {"cell": {"a": 9.759, "b": 8.907, "c": 5.26, "beta": 105.98}, "sites": [["Ca", "4e", 0, 0.1993, 0.25], ["Mg", "4e", 0, 0.5913, 0.25], ["Si", "8f", 0.2136, 0.0935, 0.7691], ["O", "8f", 0.1157, 0.4123, 0.1425], ["O", "8f", 0.1382, 0.2505, 0.6798], ["O", "8f", 0.1494, 0.0174, 0.0028]], "relaxed_in": "r²SCAN", "starting_structure": "a measured one from the Crystallography Open Database"}, "ground_state": {"method": "r²SCAN", "program": "our DFT code", "energy_above_hull_meV_per_atom": 0, "magnetic_order": "none"}, "notes_on_the_results": {"notes": ["VASP then ran DD-RSH-CAM on six of the defect's structures and on the perfect cell, with the atoms held. Those are the states that were stable in r²SCAN or might become so, and the hybrid hasn't tested any other charge. The valence-band top is the perfect cell's highest level, moved by r²SCAN's step from its k-point to the true top, and the gap of 9.2 eV is DD-RSH-CAM's by our DFT code. DD-RSH-CAM's share of exact exchange falls from 100% at short range to 35% at long range, which is the inverse of the crystal's electronic permittivity, and is half way between at 0.3 Å.", "At a charge of 0 it was run only without spin, between two states that have spin. So a lower state there may have been missed, and the level that skips it isn't settled.", "As the Fermi level rises through the gap, the defect's charge seems to go from +2 to +1, then −1, then −2. (+2/+1) lies 2.29 eV above the valence-band top and 6.95 eV below the conduction-band bottom. (+1/−1) isn't settled, and came out 2.94 eV above the valence-band top and 6.29 eV below the conduction-band bottom. It takes more than one electron at once, but there the charge 0 lies 0.01 eV higher, so near that a negative U isn't shown. (−1/−2) lies 3.40 eV above the valence-band top and 5.84 eV below the conduction-band bottom.", "Counting from the valence-band top, the study from r²SCAN's energies, in HSE06's gap of 7.0 eV, has (+2/−1) unsettled at 0.99 eV; (−1/−2) at 2.49 eV. That puts (−1/−2) 4.52 eV below HSE06's conduction-band bottom. That study's energy at a charge of −1 isn't plain r²SCAN's, whose self-interaction tends to spread a carrier. The trapped hole's energy is taken from its orbital, as calculated in the same structure without that carrier.", "At a charge of −2, its 6 nearest O (at first 2.05 to 2.12 Å away) move about 0.15 Å outwards. At a charge of −1, with one unpaired electron and 87% of the atoms' spin on one O, its 6 nearest O (at first 2.05 to 2.12 Å away) move about 0.15 Å outwards. At a charge of +1, with one unpaired electron and 80% of the atoms' spin on one O, one O atom nearby moves 1.6 Å, and then has 1 O at 1.40 Å. At a charge of +2, one O atom nearby moves 1.9 Å, into the empty site, and then has 2 O at 1.42 to 1.54 Å.", "At a charge of +2, DD-RSH-CAM leaves a force of 2.7 eV/Å, net of any in the perfect cell, on an atom, so that state might gain up to some tenths of an eV by relaxing. With self-interaction taken out, the study in r²SCAN traps a hole 2.49 eV from the valence-band top, at a charge of −1. Methods can differ by half an eV or more on such a carrier, even on one structure.", "At a charge of +4 at least one starting structure didn't settle, or rearranged the whole cell, and is left out. At a charge of 0 or above, the vacancy's holes can bond the anions around it in many ways. So further starting structures brought those anions together, or moved one towards the empty site. The most promising new structures, if any, were also relaxed in r²SCAN, and count where it finds them clearly lower. A still lower one isn't ruled out.", "The study in r²SCAN has these doubts, which the hybrid hasn't tested. With the Fermi level at the valence-band top, Si on Mg's site and a distant vacancy of Si together cost 3.1 eV less, so there this vacancy may turn into such a pair. With the Fermi level at the valence-band top, Ca on Mg's site and a distant vacancy of Ca together cost 0.7 eV less, so there this vacancy may turn into such a pair.", "In the study in r²SCAN, the last hole at a charge of +2 is bound hardly more deeply, if at all, than one that traps itself in the perfect crystal, which gains 0.91 eV with its self-interaction avoided. So it may belong or pass to the host, and that charge may not be stable. In our tests on nine oxides of Zn, Cd or main-group metals, DD-RSH-CAM's gap was always wider than the measured one, by 0.7 eV on average. So this gap may be too wide, and levels may lie nearer one edge or both than is given.", "The remaining notes are on the crystal's structure and ground state.", "Learned potentials relaxed some other structures of this formula and put them higher, and DFT didn't calculate them, so one may still be lower."]}, "run_times": {"this_property": ["Our DFT code, r²SCAN DFPT permittivity and Born charges with their ground state (20 atoms, 45 k-points, further k-points of its own for the field's response): 10 s on 16 vCPUs (AMD EPYC).", "Our DFT code, RPA@r²SCAN dielectric matrix at one q-point with its ground state (20 atoms, 2 k-points, 917 empty bands, 150 eV screening cutoff): 17 s on 16 vCPUs (AMD EPYC).", "Our DFT code, DD-RSH-CAM single point (20 atoms, 30 k-points): 45 s on 16 vCPUs (AMD EPYC).", "Our DFT code, r²SCAN single point (20 atoms, 45 k-points): 6 s on 4 vCPUs (AMD EPYC).", "Our DFT code, HSE06 single point (20 atoms, 30 k-points): 35 s on 16 vCPUs (AMD EPYC).", "Our DFT code, r²SCAN single point with band energies (20 atoms, 90 k-points, bands at 4 k-points): 21 s on 4 vCPUs (AMD EPYC).", "Our DFT code, r²SCAN DFPT Γ-point phonons, permittivity and Born charges with their ground state (20 atoms, 45 k-points, further k-points of its own for the field's response): 82 s on 16 vCPUs (Intel Xeon).", "pydefect, finite-size charge corrections, 56 runs: 2 to 6 s each on 4 vCPUs, summing to 2.3 min.", "Its runs, timed or not, include those on the perfect crystal, and the semilocal search for the defect's structures."]}}